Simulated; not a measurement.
{"formula": "Ba2NiSi3", "space_group": "P-62m", "property": "pair of antisites", "of": {"defect": "Ni and Si on each other's sites", "charge": 0}, "method": {"name": "r²SCAN supercell, relaxed in a fixed cell", "program": "dft", "known_error": "It wasn't checked against measurement; in our tests larger cells changed it by up to 0.52 eV, and may change it by more where the two atoms aren't neighbours or leave their sites."}, "notes": ["Two nearby atoms of unlike elements, from among Ba, Ni and Si, were exchanged in a supercell of 54 atoms that repeats every 11.4 Å, and all atoms were relaxed in the fixed cell.", "An element's sites are numbered in the order in which the structure lists them."], "values": {"energy_to_exchange_two_nearby_atoms_eV": 2.29}, "structure": {"cell": {"a": 11.429, "c": 3.89}, "sites": [["Ba", "3f", 0.2874, 0, 0], ["Ba", "3f", 0.6178, 0, 0], ["Ni", "1a", 0, 0, 0], ["Ni", "2c", "1/3", "2/3", 0], ["Si", "3g", 0.8777, 0, 0.5], ["Si", "6k", 0.2207, 0.5381, 0.5]], "relaxed_in": "r²SCAN", "starting_structure": "a measured one from the Crystallography Open Database"}, "ground_state": {"method": "r²SCAN", "program": "dft", "energy_above_hull_meV_per_atom": 2, "magnetic_order": "none"}, "notes_on_the_results": {"notes": ["The cheapest pair that stays exchanged is Ni2–Si2 (2.39 Å), whose exchange takes 2.29 eV.", "The mean distance to the atoms that were nearest to each site goes from 2.39 to 2.46 Å with Si on Ni2's site (1 Ni and 5 Si, which end at 2.16 to 2.60 Å) and from 2.40 to 2.30 Å with Ni on Si2's site (3 Si and 1 Ni, which end at 2.16 to 2.49 Å).", "A learned potential (PET-OMat) gave DFT its first guesses, and found no other low minimum by pushing the atoms around this pair, leaving aside any in which it goes back. Also relaxed: Ni1–Si1 (2.39 Å), 0.14 eV higher; Ba1–Si2 (3.34 Å), 0.32 eV higher; Ba2–Si1 (5.56 Å), 1.79 eV higher; Ba2–Si1 (3.55 Å), 2.05 eV higher; Ba1–Ni1 (5.09 Å), 3.02 eV higher. Part of that comparison is only on the relaxation's coarser k-points. Ba2–Si2 (3.64 Å), Ba2–Ni2 (3.56 Å), Ba1–Ni2 (4.10 Å) and Ba1–Ni1 (3.29 Å) don't count, since on relaxing one of the two atoms goes back to its own site. Further pairs were relaxed only with that potential, which puts Ni1–Si2 (5.70 Å), Ni2–Si1 (5.77 Å), Ba1–Si1 (3.45 Å) and 4 more higher, though it can misrank them."]}, "run_times": {"this_property": ["The learned potential PET-OMat, relaxations of a supercell with an antisite pair, 2 runs (54 atoms): 50 s (4 defect positions) and 56 s (13 defect positions) on 16 vCPUs.", "r²SCAN relaxation in a fixed cell, 14 runs (54 atoms, 3×3×3 k-mesh): from 64 s (7 steps) to 4.5 min (23 steps) on 16 vCPUs, summing to 31 min.", "r²SCAN single point, 25 runs (54 atoms): from 53 s (3×3×3 k-mesh, spin-polarised) to 10 min (5×5×5 k-mesh, spin-polarised) on 16 vCPUs, summing to 60 min.", "r²SCAN single point, 2 runs (18 atoms): 38 s (375 k-points) and 42 s (81 k-points) on 4 vCPUs (Intel Xeon).", "Together these used 25 vCPU-hours.", "Its runs, timed or not, include those on the perfect crystal."]}}